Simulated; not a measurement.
{"formula": "ZrPtGe", "space_group": "Pnma", "property": "dilute substitutional solute", "of": {"solute": "Mo"}, "method": {"name": "r²SCAN supercell, relaxed in a fixed cell and corrected for its strain", "program": "dft", "known_error": "In pure non-magnetic metals, plain r²SCAN missed 22 measured heats of solution by 0.13 eV on average and up to 0.5, 32 changes of volume by 0.6 Å³ and up to 3.8, with transition metals' the worst, and 18 bindings with a vacancy by 0.07 eV and up to 0.2, and all three heats at saturation were 0.3 to 0.7 eV too high; no compound was checked."}, "notes": ["One atom of Mo took the place of one of Pt or Zr or Ge in a supercell of 48 atoms that repeats every 10.2 Å, and the atoms were relaxed in the fixed cell. Each of three unlike sites was calculated.", "The values leave out spin–orbit coupling.", "The remaining notes are on the crystal's structure and ground state.", "A real form can lie above another if it is made at high pressure or temperature. DFT can also misrank two forms, as r²SCAN puts rutile above anatase, and hcp Co above bcc."], "values": {"replaces": "Pt", "heat_of_solution_from_its_element_eV": 0.63, "chemical_potential_of_the_replaced_atom_for_that_heat_from_its_element_eV": -1.44, "replaces_at_saturation": "Zr", "heat_of_solution_at_saturation_eV": 0.81, "change_of_volume_Å3_per_solute_atom": 2.6}, "structure": {"cell": {"a": 6.694, "b": 3.987, "c": 7.699}, "sites": [["Zr", "4c", 0.0271, 0.25, 0.1831], ["Pt", "4c", 0.1443, 0.25, 0.5642], ["Ge", "4c", 0.2543, 0.25, 0.8791]], "relaxed_in": "r²SCAN", "starting_structure": "a measured one from the Crystallography Open Database"}, "ground_state": {"method": "r²SCAN", "program": "dft", "energy_above_hull_meV_per_atom": 58, "magnetic_order": "none"}, "notes_on_the_results": {"notes": ["Its heat of solution on Pt is 0.63 eV, counted from bcc Mo (space group Im-3m). That is for the growth of the host that favours the solute most, with a chemical potential, counted from the element at 0 K, of −1.44 eV for Pt, in equilibrium with solid ZrGe from the Materials Project. The heat would be 0.65 eV on Zr and 2.82 eV on Ge, in the growth that favours each. So those differences needn't be site preferences. The Mo prefers the site of Pt to that of Zr by 0.65 eV where the host is grown poorest in Pt, the site of Zr to that of Pt by 0.64 eV where it is poorest in Zr, and the site of Pt to that of Zr by 0.61 eV where it is poorest in Ge. At saturation the heat on Zr is 0.81 eV, with chemical potentials, counted from the elements at 0 K, of −0.13 eV for Mo and −2.23 eV for Zr, in equilibrium with solid ZrPt₃ from the Materials Project, solid Mo₃Ge from the Materials Project and solid MoPt₂Ge₃ (structure by analogy). That heat depends on how stable solid MoPt₂Ge₃ really is, for which only a predicted structure was used. The higher the heat at saturation, the less dissolves.", "With the Mo on Pt, relaxing moves the nearest atoms: 4 Ge by 0.02 Å inwards on average; 2 Pt by 0.01 Å inwards; 3 Zr by 0.01 Å inwards on average. The Mo ends 0.06 Å off the site, and as nearest neighbours has 4 Ge at 2.52 to 2.64 Å, 2 Pt at 2.95 Å and 3 Zr at 3.03 Å. By the cell's stress and the host's bulk modulus, each atom of Mo would swell the crystal by 2.6 Å³, or 15% of a mean atom's volume. The Mo has next to no moment.", "On Zr the Mo would change the volume by −5.6 Å³, and has 5 Ge at 2.63 to 2.82 Å and 6 Pt at 3.03 to 3.18 Å. On Ge it would change the volume by +5.0 Å³, and has 4 Pt at 2.56 to 2.72 Å and 5 Zr at 2.63 to 2.90 Å.", "No site between the atoms was calculated. Each cell was relaxed again after the Mo had been pushed 0.3 Å off its place, so that no symmetry could hold it. That gained no more than 0.02 eV. A lower form may still have been missed. Zero-point motion and the entropy of vibrations are left out.", "The remaining notes are on the crystal's structure and ground state.", "The crystal lies 58 meV per atom above another structure of this formula, one built by analogy with a form of TiPtGe, in space group F-43m."]}, "run_times": {"this_property": ["Choice of a supercell: 3 s on 16 vCPUs (AMD EPYC).", "r²SCAN single point, 9 runs: from 16 s (12 atoms, 768 k-points) to 2.5 min (48 atoms, 3×3×3 k-mesh, spin-polarised) on 16 vCPUs (AMD EPYC), summing to 12 min.", "r²SCAN relaxation in a fixed cell, 9 runs (48 atoms, 3×3×3 k-mesh): from 37 s (4 steps) to 88 s (6 steps) on 16 vCPUs (AMD EPYC), summing to 8.7 min.", "Together these used 5.4 vCPU-hours.", "Its runs, timed or not, include those on the perfect crystal, but not any shared ones behind its elements' energies and its competing phases."]}}